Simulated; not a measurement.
{"formula": "Ru2WSi", "space_group": "P4/mmm", "property": "relaxed structure and formation energy", "method": {"name": "r²SCAN", "program": "dft", "known_error": "On alloys and other crystals with few anions or none in our tests, it missed measured formation enthalpies by 0.05 eV per atom and volumes by 1.5% on average. Its competing phases and elements may have used any of our builds. Put on one zero, their energies agreed within 0.13 meV per atom in nine of ten, but about one magnetic run in fifty ended in another state."}, "notes": ["A learned potential took the relaxation's first steps, and DFT finished it. No distortion of lower symmetry was looked for, except any that an order of spins or orbitals brings, so the crystal may be unstable against one.", "The values with spin–orbit coupling rest on a further run, with no atom moved. All the others leave it out.", "The hull is built from a list of measured and predicted phases of these elements, in the same method. Most of those were relaxed by a learned potential and then loosely by DFT, which in a few left the potential's cell as it was.", "In our tests the cohesive energies of 22 transition metals missed by 0.4 eV per atom on average, and a compound carries its elements' errors in proportion.", "The states at the Fermi level are averaged over about 0.1 eV.", "The formation energy is relative to hcp Ru, bcc W and diamond Si.", "Our list of phases has no other structure of this formula, so none was compared."], "structure": {"cell": {"a": 2.854, "c": 6.609}, "sites": [["Ru", "2g", 0, 0, 0.2822], ["W", "1c", 0.5, 0.5, 0], ["Si", "1d", 0.5, 0.5, 0.5]], "relaxed_in": "r²SCAN", "before_relaxation": {"source": "a calculated one from the Alexandria database", "space_group": "P4/mmm", "cell": {"a": 2.877, "c": 6.654}, "sites": [["Ru", "2g", 0, 0, 0.2821], ["W", "1c", 0.5, 0.5, 0], ["Si", "1d", 0.5, 0.5, 0.5]]}}, "values": {"formation_energy_eV_per_atom": -0.365, "energy_above_hull_meV_per_atom": 0, "cohesive_energy_eV_per_atom": 6.67, "band_gap_eV": 0.0, "states_at_fermi_level_per_eV_per_atom": 0.5, "unenhanced_sommerfeld_coefficient_mJ_per_K2_per_mol_of_atoms": 1.17, "density_g_per_cm3": 12.77, "volume_Å3_per_atom": 13.46, "magnetic_order": "none", "formation_energy_with_spin_orbit_eV_per_atom": -0.357, "band_gap_with_spin_orbit_eV": 0.0, "states_at_fermi_level_with_spin_orbit_per_eV_per_atom": 0.51, "dimensions_of_bonding": 3, "is_polar": false, "nearest_neighbours_Å": {"Ru–Si": 2.48, "Ru–W": 2.75}, "neighbours": {"Ru": "4 Si at 2.48 Å, 4 W at 2.75 Å and 5 Ru (4 at 2.85 and 1 at 2.88 Å)", "W": "8 Ru at 2.75 Å and 4 W at 2.85 Å [cuboctahedron]", "Si": "8 Ru at 2.48 Å and 4 Si at 2.85 Å"}, "shortest_distances_of_other_pairs_Å": {"W–Si": 3.3}, "lowest_mixture_of_other_formulas": [{"formula": "WRu3Si2", "space_group": "P4/mmm", "share_of_atoms": 0.75, "formation_energy_eV_per_atom": -0.468, "structure_is_from": "Alexandria"}, {"formula": "WRu3", "space_group": "P6_3/mmc", "share_of_atoms": 0.167, "formation_energy_eV_per_atom": -0.051, "structure_is_from": "the Materials Project"}, {"formula": "W", "share_of_atoms": 0.083}], "energy_above_that_mixture_meV_per_atom": -5}, "notes_on_the_results": {"notes": ["The relaxed crystal is itself among the listed phases, one from Alexandria.", "No lower state came from starting with parallel or opposed spins."]}, "run_times": {"relaxation_and_ground_state": ["The learned potential PET-MAD, first guess at the structure, which DFT may not use (4 atoms): 11 s on 4 vCPUs (AMD EPYC).", "r²SCAN single point, 9 runs: from 3 s (4 atoms, 576 k-points, light settings) to 14 s (8 atoms, 288 k-points, spin-polarised, light settings) on 4 vCPUs, summing to 79 s.", "r²SCAN relaxation, 2 runs (4 atoms, 5 steps): 15 s (648 k-points) and 23 s (3,888 k-points) on 4 vCPUs (Intel Xeon).", "r²SCAN single point with band energies (4 atoms, 784 k-points, bands at 337 k-points): 6 s on 4 vCPUs (Intel Xeon 6975P-C).", "r²SCAN single point with density of states (4 atoms, 2,744 k-points): 10 s on 4 vCPUs (Intel Xeon 6975P-C).", "r²SCAN+SOC single point with density of states (4 atoms, 2,744 k-points): 23 s on 4 vCPUs (Intel Xeon 6975P-C).", "Together these used 11 vCPU-minutes."]}}